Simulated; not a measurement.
{"material": "Cr(110) on YVO₄(100) (zircon structure)", "family": "metal films on oxides and halides", "design": {"metal": "Cr(110)", "substrate": "YVO4(100)"}, "interface": "Cr(110) on YVO₄(100) (zircon structure)", "metal_structure": "bcc", "model": "A clean film on a clean face, at 0 K. It is strained to a common cell with at least six of its atoms to a layer, and never to a smaller one or a multiple of that, even where the two lattices match, so it usually meets the face at many different sites. The work of adhesion is the work to part them, or twice the metal's surface energy if that is less. The contact angle follows from it by the Young–Dupré equation.", "method": "r²SCAN+rVV10 with PAW at 450 eV, in our DFT code. The learned potential PET-MAD searched for the face's reconstruction and the film's placing, and DFT relaxed the lowest that it found, with the ceramic's lower half held and the film's outer layers rigid. There is no dipole correction. Each material's crystal and surface energy, and an insulator's band edges, were calculated once beforehand, and aren't among this design's timed runs.", "check_against_measurements": {"summary": "The work of adhesion was compared with published wetting, mostly read at second hand (Harding 1970, Ogino 1973, Li 1992, Gladkikh 2015, and others). Nearly all is of liquid drops, whose works were divided by 0.78, the median ratio of the liquids' measured tensions to the calculated surface energies. On 46 pairs, changes were 0.73 J/m² off, against 0.84 for predicting none, but changes of substrate alone were no better than predicting none, and Fe, Co and Ni on silica came out about 1 J/m² too low. So the least change is supported only for a change of metal. A single contact angle, fitted to all pairs, does better, at 0.60. Pairs that reacted in the laboratory were left out, though some are allowed here, such as Ti on MgO. The angle was not scored, and the height and the barrier are unchecked. Three pairs that were found later, on Y₂O₃ and BaTiO₃, were missed by 0.4 to 0.6 J/m², and leave those figures nearly as they are. Only 16 of the listed crystals were compared, so the rest are unchecked, as are films of Sb, Bi and compounds.", "properties": {"work of adhesion": {"bar": "missed, with an error in a change of 0.73 J/m² where at most 0.45 was allowed, and 73% of signs right where 80% were needed", "least_change_taken_as_resolved": "0.8 J/m²"}}, "failed": {"a work of adhesion's change between two substrates": "an error in a change of 0.68 J/m², against a bar of 0.45 and 0.60 for predicting no change"}}, "known_limit": "The work to part is the strained film's, while the metal's surface energy is the unstrained one. The contact angle, the cap on the work of adhesion and any interface energy therefore mix the two, and may be biased where the strain changes the film's area by over 5%, as it does in this cell. The size of that bias wasn't calculated.", "warnings": ["A barrier below about 1 eV may be no barrier at all, since r²SCAN's Fermi level stops near its own conduction edge, which lies up to 0.8 eV below HSE06's.", "This method makes chromium far too magnetic, with 2.4 to 2.8 μB inside test films and a lattice constant of 2.945 Å in our DFT code, and 2.7 μB and 2.950 Å for the crystal in VASP, against a measured 0.62 μB and 2.884 Å (as quoted by Harris-Lee et al. 2021, arXiv:2103.02532). Held nonmagnetic, in cells of other strains, its surface energy was a quarter higher, and its work to part about 0.1 J/m² higher on three oxides and 1.0 higher on one nitride. So its values needn't be real chromium's.", "The pair was screened for reactions by a potential with no spin, which can miss this metal's.", "There is no Hubbard U, and no spin unless the metal is a magnet, so electrons that pass to the oxide's cations are poorly described."], "work_of_adhesion_J_per_m2": 1.46, "work_to_part_J_per_m2": 1.46, "work_to_part_before_sides_relax_J_per_m2": 2.85, "work_to_part_by_PET_MAD_J_per_m2": 1.7, "given_back_as_sides_relax_J_per_m2": {"film": 0.18, "ceramic": 1.21}, "contact_angle_degrees": 122, "metal_surface_energy_J_per_m2": 3.13, "ceramic_surface_energy_mean_of_both_faces_J_per_m2": 0.79, "first_layer_above_highest_ceramic_atom_angstrom": 1.22, "first_layer_to_nearest_ceramic_atom": {"Cr–O": {"least_angstrom": 1.93, "mean_angstrom": 2.07, "film_atoms": 20, "film_atoms_near_the_least": 20, "near_means_within_angstrom": 0.35}, "Cr–Y": {"least_angstrom": 3.05, "mean_angstrom": 3.48, "film_atoms": 20, "film_atoms_near_the_least": 12, "near_means_within_angstrom": 0.35}, "Cr–V": {"least_angstrom": 2.68, "mean_angstrom": 3.28, "film_atoms": 20, "film_atoms_near_the_least": 3, "near_means_within_angstrom": 0.35}}, "in_the_top_angstrom_of_a_cell_of_the_bare_face": "2 O", "area_angstrom2": 133.7, "film_principal_strains": [0.0648, 0.0235], "angle_as_laid_between_film_shortest_in_plane_bond_and_face_shortest_repeat_degrees": 53.7, "k_mesh": [4, 1, 1], "electron_barrier_with_HSE06_edges_eV": 0.44, "ceramic_HSE06_gap_on_its_mesh_eV": 4.5, "barrier_range_over_the_middle_atoms_eV": 0.91, "barrier_definition": "The bulk's HSE06 conduction edge, lined up on the electrostatic potential at the slab's middle atoms, less the slab's r²SCAN+rVV10 Fermi level. The range is the span of those atoms' line-ups. That span is between single sites of a thin, relaxed slab, and isn't the mean's error. In 173 test designs the innermost atoms alone moved the mean by at most about 0.25 eV.", "bulk_HSE06_and_r2SCAN_edges_seconds_on_16_CPUs": 278, "crystals": ["YVO₄ is indexed in I41/amd, with a = 7.105 Å, c = 6.272 Å, as DFT relaxed it. It started from the Crystallography Open Database's entry 9009764, which PET-MAD relaxed first."], "structure_relaxed_by_PET_MAD": {"cell_angstrom": [[6.272, 0.0, 0.0], [0.0, 21.314, 0.0], [0.0, 0.0, 27.753]], "elements": ["O", "O", "O", "O", "O", "O", "Y", "Y", "Y", "Y", "Y", "Y", "V", "V", "V", "O", "O", "O", "V", "V", "V", "O", "O", "O", "O", "O", "O", "O", "O", "O", "O", "O", "O", "O", "O", "O", "O", "O", "O", "O", "O", "O", "Y", "Y", "Y", "Y", "Y", "Y", "V", "V", "V", "V", "V", "V", "O", "O", "O", "O", "O", "O", "O", "O", "O", "O", "O", "O", "O", "O", "O", "O", "O", "O", "O", "O", "O", "O", "O", "O", "Y", "Y", "Y", "Y", "Y", "Y", "V", "V", "V", "V", "V", "V", "O", "O", "O", "O", "O", "O", "O", "O", "O", "O", "O", "O", "O", "O", "O", "O", "O", "O", "Cr", "Cr", "Cr", "Cr", "Cr", "Cr", "Cr", "Cr", "Cr", "Cr", "Cr", "Cr", "Cr", "Cr", "Cr", "Cr", "Cr", "Cr", "Cr", "Cr", "Cr", "Cr", "Cr", "Cr", "Cr", "Cr", "Cr", "Cr", "Cr", "Cr", "Cr", "Cr", "Cr", "Cr", "Cr", "Cr", "Cr", "Cr", "Cr", "Cr", "Cr", "Cr", "Cr", "Cr", "Cr", "Cr", "Cr", "Cr", "Cr", "Cr", "Cr", "Cr", "Cr", "Cr", "Cr", "Cr", "Cr", "Cr", "Cr", "Cr", "Cr", "Cr", "Cr", "Cr", "Cr", "Cr", "Cr", "Cr", "Cr", "Cr", "Cr", "Cr", "Cr", "Cr", "Cr", "Cr", "Cr", "Cr", "Cr", "Cr"], "positions_angstrom": [[4.305, 0.005, 5.5], [4.305, 7.109, 5.5], [4.305, 14.214, 5.5], [3.535, 3.553, 5.5], [3.535, 10.658, 5.5], [3.535, 17.762, 5.5], [1.607, 3.552, 6.821], [1.607, 10.657, 6.821], [1.607, 17.761, 6.821], [6.233, 0.001, 6.82], [6.233, 7.105, 6.82], [6.233, 14.21, 6.82], [3.151, 0.001, 6.69], [3.151, 7.105, 6.69], [3.151, 14.21, 6.69], [2.008, 5.805, 6.63], [2.008, 12.909, 6.63], [2.008, 20.014, 6.63], [4.69, 3.554, 6.689], [4.69, 10.659, 6.689], [4.69, 17.763, 6.689], [2.007, 1.301, 6.636], [2.007, 8.405, 6.636], [2.007, 15.51, 6.636], [5.834, 2.254, 6.631], [5.834, 9.358, 6.631], [5.834, 16.463, 6.631], [5.833, 4.854, 6.63], [5.833, 11.959, 6.63], [5.833, 19.064, 6.63], [4.208, 21.311, 8.069], [4.208, 7.101, 8.069], [4.208, 14.206, 8.069], [3.634, 3.553, 8.068], [3.634, 10.658, 8.068], [3.634, 17.763, 8.068], [0.472, 21.313, 9.008], [0.472, 7.104, 9.008], [0.472, 14.209, 9.008], [1.096, 3.552, 9.008], [1.096, 10.657, 9.008], [1.096, 17.762, 9.008], [4.704, 0.0, 10.316], [4.704, 7.105, 10.316], [4.704, 14.209, 10.316], [3.136, 3.552, 10.316], [3.136, 10.657, 10.316], [3.136, 17.762, 10.316], [0.0, 3.552, 10.316], [0.0, 10.657, 10.316], [0.0, 17.762, 10.316], [1.568, 0.0, 10.316], [1.568, 7.105, 10.316], [1.568, 14.209, 10.316], [5.182, 4.863, 10.316], [5.182, 11.968, 10.316], [5.182, 19.073, 10.316], [2.658, 5.794, 10.316], [2.658, 12.898, 10.316], [2.658, 20.003, 10.316], [5.182, 2.241, 10.316], [5.182, 9.346, 10.316], [5.182, 16.451, 10.316], [2.658, 1.311, 10.316], [2.658, 8.416, 10.316], [2.658, 15.52, 10.316], [1.14, 3.487, 11.594], [1.129, 10.718, 11.611], [1.147, 17.779, 11.599], [0.438, 0.055, 11.608], [0.423, 7.114, 11.594], [0.416, 14.132, 11.585], [3.569, 3.364, 12.726], [3.572, 10.905, 12.705], [3.852, 17.666, 12.913], [4.289, 21.493, 12.783], [3.994, 7.029, 12.854], [4.274, 14.063, 12.764], [1.573, 3.518, 13.73], [1.578, 10.657, 13.782], [1.727, 17.689, 13.692], [6.287, 21.305, 13.773], [6.106, 7.08, 13.688], [6.271, 14.155, 13.723], [3.101, 21.194, 14.072], [2.93, 7.123, 14.285], [3.071, 14.331, 14.069], [4.755, 3.619, 14.044], [4.752, 10.603, 13.978], [4.911, 17.746, 14.345], [1.943, 1.196, 14.397], [1.693, 8.423, 14.303], [1.99, 15.43, 13.392], [5.936, 2.312, 14.354], [5.77, 9.404, 13.422], [6.077, 16.402, 14.298], [1.752, 5.777, 14.216], [1.938, 12.985, 14.366], [2.056, 20.047, 13.449], [5.803, 4.797, 13.46], [5.931, 11.876, 14.369], [6.158, 19.031, 14.367], [4.545, -0.603, 15.279], [4.618, 7.656, 15.328], [4.596, 14.607, 15.306], [3.266, 3.902, 15.233], [3.388, 10.149, 15.168], [3.14, 18.321, 15.362], [1.826, 17.619, 16.657], [1.725, 13.274, 16.398], [1.497, 8.609, 16.367], [1.546, 5.617, 16.213], [1.674, 21.986, 16.437], [4.475, 17.603, 16.618], [4.616, 13.254, 16.609], [4.624, 9.239, 16.461], [4.528, 4.781, 16.449], [4.59, 22.035, 16.625], [3.138, 19.885, 16.493], [3.19, 15.45, 16.445], [3.206, 11.37, 16.598], [3.315, 6.959, 16.596], [3.134, 2.593, 16.575], [-0.254, 19.625, 16.375], [-0.313, 15.89, 16.303], [-0.16, 11.344, 16.434], [-0.313, 6.978, 16.604], [-0.234, 2.608, 16.395], [1.379, 19.808, 18.228], [1.414, 15.497, 18.234], [1.446, 11.232, 18.256], [1.504, 7.0, 18.387], [1.432, 2.772, 18.244], [4.672, 19.782, 18.314], [4.686, 15.529, 18.342], [4.718, 11.249, 18.347], [4.704, 6.994, 18.455], [4.67, 2.772, 18.315], [2.978, 17.642, 18.424], [3.032, 13.42, 18.313], [3.051, 9.121, 18.288], [3.017, 4.873, 18.314], [3.006, 21.911, 18.353], [-0.018, 17.669, 18.331], [0.052, 13.416, 18.259], [-0.009, 9.143, 18.261], [-0.033, 4.852, 18.26], [0.034, 21.914, 18.282], [1.507, 17.66, 20.17], [1.507, 13.397, 20.17], [1.507, 9.134, 20.17], [1.507, 4.872, 20.17], [1.507, 21.923, 20.17], [4.643, 17.66, 20.17], [4.643, 13.397, 20.17], [4.643, 9.134, 20.17], [4.643, 4.872, 20.17], [4.643, 21.923, 20.17], [3.075, 19.791, 20.17], [3.075, 15.528, 20.17], [3.075, 11.266, 20.17], [3.075, 7.003, 20.17], [3.075, 2.74, 20.17], [-0.061, 19.791, 20.17], [-0.061, 15.528, 20.17], [-0.061, 11.266, 20.17], [-0.061, 7.003, 20.17], [-0.061, 2.74, 20.17], [1.507, 19.791, 22.253], [1.507, 15.528, 22.253], [1.507, 11.266, 22.253], [1.507, 7.003, 22.253], [1.507, 2.74, 22.253], [4.643, 19.791, 22.253], [4.643, 15.528, 22.253], [4.643, 11.266, 22.253], [4.643, 7.003, 22.253], [4.643, 2.74, 22.253], [3.075, 17.66, 22.253], [3.075, 13.397, 22.253], [3.075, 9.134, 22.253], [3.075, 4.872, 22.253], [3.075, 21.923, 22.253], [-0.061, 17.66, 22.253], [-0.061, 13.397, 22.253], [-0.061, 9.134, 22.253], [-0.061, 4.872, 22.253], [-0.061, 21.923, 22.253]]}, "structure_relaxed_by_DFT": {"cell_angstrom": [[6.272, 0.0, 0.0], [0.0, 21.314, 0.0], [0.0, 0.0, 27.753]], "elements": ["O", "O", "O", "O", "O", "O", "Y", "Y", "Y", "Y", "Y", "Y", "V", "V", "V", "O", "O", "O", "V", "V", "V", "O", "O", "O", "O", "O", "O", "O", "O", "O", "O", "O", "O", "O", "O", "O", "O", "O", "O", "O", "O", "O", "Y", "Y", "Y", "Y", "Y", "Y", "V", "V", "V", "V", "V", "V", "O", "O", "O", "O", "O", "O", "O", "O", "O", "O", "O", "O", "O", "O", "O", "O", "O", "O", "O", "O", "O", "O", "O", "O", "Y", "Y", "Y", "Y", "Y", "Y", "V", "V", "V", "V", "V", "V", "O", "O", "O", "O", "O", "O", "O", "O", "O", "O", "O", "O", "O", "O", "O", "O", "O", "O", "Cr", "Cr", "Cr", "Cr", "Cr", "Cr", "Cr", "Cr", "Cr", "Cr", "Cr", "Cr", "Cr", "Cr", "Cr", "Cr", "Cr", "Cr", "Cr", "Cr", "Cr", "Cr", "Cr", "Cr", "Cr", "Cr", "Cr", "Cr", "Cr", "Cr", "Cr", "Cr", "Cr", "Cr", "Cr", "Cr", "Cr", "Cr", "Cr", "Cr", "Cr", "Cr", "Cr", "Cr", "Cr", "Cr", "Cr", "Cr", "Cr", "Cr", "Cr", "Cr", "Cr", "Cr", "Cr", "Cr", "Cr", "Cr", "Cr", "Cr", "Cr", "Cr", "Cr", "Cr", "Cr", "Cr", "Cr", "Cr", "Cr", "Cr", "Cr", "Cr", "Cr", "Cr", "Cr", "Cr", "Cr", "Cr", "Cr", "Cr"], "positions_angstrom": [[4.305, 0.005, 5.5], [4.305, 7.109, 5.5], [4.305, 14.214, 5.5], [3.535, 3.553, 5.5], [3.535, 10.658, 5.5], [3.535, 17.762, 5.5], [1.607, 3.552, 6.821], [1.607, 10.657, 6.821], [1.607, 17.761, 6.821], [6.233, 0.001, 6.82], [6.233, 7.105, 6.82], [6.233, 14.21, 6.82], [3.151, 0.001, 6.69], [3.151, 7.105, 6.69], [3.151, 14.21, 6.69], [2.008, 5.805, 6.63], [2.008, 12.909, 6.63], [2.008, 20.014, 6.63], [4.69, 3.554, 6.689], [4.69, 10.659, 6.689], [4.69, 17.763, 6.689], [2.007, 1.301, 6.636], [2.007, 8.405, 6.636], [2.007, 15.51, 6.636], [5.834, 2.254, 6.631], [5.834, 9.358, 6.631], [5.834, 16.463, 6.631], [5.833, 4.854, 6.63], [5.833, 11.959, 6.63], [5.833, 19.064, 6.63], [4.208, 21.311, 8.069], [4.208, 7.101, 8.069], [4.208, 14.206, 8.069], [3.634, 3.553, 8.068], [3.634, 10.658, 8.068], [3.634, 17.763, 8.068], [0.472, 21.313, 9.008], [0.472, 7.104, 9.008], [0.472, 14.209, 9.008], [1.096, 3.552, 9.008], [1.096, 10.657, 9.008], [1.096, 17.762, 9.008], [4.704, 0.0, 10.316], [4.704, 7.105, 10.316], [4.704, 14.209, 10.316], [3.136, 3.552, 10.316], [3.136, 10.657, 10.316], [3.136, 17.762, 10.316], [0.0, 3.552, 10.316], [0.0, 10.657, 10.316], [0.0, 17.762, 10.316], [1.568, 0.0, 10.316], [1.568, 7.105, 10.316], [1.568, 14.209, 10.316], [5.182, 4.863, 10.316], [5.182, 11.968, 10.316], [5.182, 19.073, 10.316], [2.658, 5.794, 10.316], [2.658, 12.898, 10.316], [2.658, 20.003, 10.316], [5.182, 2.241, 10.316], [5.182, 9.346, 10.316], [5.182, 16.451, 10.316], [2.658, 1.311, 10.316], [2.658, 8.416, 10.316], [2.658, 15.52, 10.316], [1.104, 3.456, 11.609], [1.104, 10.763, 11.608], [1.1, 17.76, 11.612], [0.452, 0.102, 11.602], [0.483, 7.107, 11.624], [0.452, 14.126, 11.599], [3.529, 3.419, 12.561], [3.54, 10.764, 12.554], [3.725, 17.736, 12.73], [4.299, 21.452, 12.575], [4.119, 7.065, 12.701], [4.31, 14.07, 12.601], [1.601, 3.537, 13.773], [1.63, 10.623, 13.788], [1.665, 17.77, 13.727], [6.226, 21.298, 13.782], [6.191, 7.103, 13.751], [6.258, 14.178, 13.753], [3.07, 21.236, 13.822], [3.062, 7.088, 14.136], [3.105, 14.267, 13.889], [4.762, 3.62, 13.805], [4.788, 10.566, 13.782], [4.791, 17.747, 14.18], [1.94, 1.204, 14.462], [1.828, 8.425, 14.496], [1.977, 15.486, 13.45], [5.894, 2.326, 14.396], [5.944, 9.353, 13.399], [6.014, 16.405, 14.334], [1.852, 5.744, 14.371], [1.952, 12.963, 14.415], [1.915, 20.042, 13.386], [5.904, 4.85, 13.435], [5.91, 11.847, 14.422], [6.028, 19.092, 14.442], [4.266, -0.382, 15.186], [4.54, 7.554, 15.387], [4.396, 14.522, 15.23], [3.549, 3.811, 15.186], [3.609, 10.325, 15.164], [3.225, 18.201, 15.398], [1.676, 17.677, 16.795], [1.607, 13.428, 16.483], [1.475, 9.053, 16.516], [1.459, 5.076, 16.467], [1.568, 21.953, 16.514], [4.539, 17.662, 16.848], [4.662, 13.344, 16.73], [4.552, 9.189, 16.572], [4.51, 4.878, 16.598], [4.633, 22.03, 16.733], [3.197, 19.844, 16.57], [3.235, 15.527, 16.574], [3.139, 11.375, 16.715], [3.175, 7.005, 16.85], [3.104, 2.688, 16.694], [-0.015, 19.682, 16.486], [-0.045, 15.763, 16.397], [-0.075, 11.314, 16.493], [-0.234, 7.017, 16.798], [-0.098, 2.752, 16.474], [1.528, 19.854, 18.663], [1.517, 15.535, 18.656], [1.497, 11.296, 18.649], [1.481, 7.037, 18.717], [1.49, 2.782, 18.644], [4.666, 19.835, 18.694], [4.694, 15.552, 18.711], [4.666, 11.287, 18.695], [4.644, 7.035, 18.773], [4.657, 2.781, 18.7], [3.075, 17.69, 18.775], [3.077, 13.439, 18.701], [3.058, 9.183, 18.693], [3.032, 4.89, 18.707], [3.068, 21.947, 18.692], [-0.034, 17.689, 18.717], [-0.024, 13.445, 18.644], [-0.07, 9.199, 18.662], [-0.062, 4.878, 18.665], [-0.034, 21.947, 18.651], [1.511, 17.694, 20.755], [1.511, 13.431, 20.755], [1.511, 9.168, 20.755], [1.511, 4.906, 20.755], [1.511, 21.957, 20.755], [4.647, 17.694, 20.755], [4.647, 13.431, 20.755], [4.647, 9.168, 20.755], [4.647, 4.906, 20.755], [4.647, 21.957, 20.755], [3.079, 19.825, 20.755], [3.079, 15.563, 20.755], [3.079, 11.3, 20.755], [3.079, 7.037, 20.755], [3.079, 2.774, 20.755], [-0.057, 19.825, 20.755], [-0.057, 15.563, 20.755], [-0.057, 11.3, 20.755], [-0.057, 7.037, 20.755], [-0.057, 2.774, 20.755], [1.511, 19.825, 22.838], [1.511, 15.563, 22.838], [1.511, 11.3, 22.838], [1.511, 7.037, 22.838], [1.511, 2.774, 22.838], [4.647, 19.825, 22.838], [4.647, 15.563, 22.838], [4.647, 11.3, 22.838], [4.647, 7.037, 22.838], [4.647, 2.774, 22.838], [3.079, 17.694, 22.838], [3.079, 13.431, 22.838], [3.079, 9.168, 22.838], [3.079, 4.906, 22.838], [3.079, 21.957, 22.838], [-0.057, 17.694, 22.838], [-0.057, 13.431, 22.838], [-0.057, 9.168, 22.838], [-0.057, 4.906, 22.838], [-0.057, 21.957, 22.838]]}, "notes_on_the_results": {"warnings": ["The ceramic's top, from which the height is taken, is at its highest O, and 0.27 Å above the bare face's. Of the atoms in its outer 1 Å, 11 of 14 O have risen by 0.10 to 0.51 Å and 2 of 2 V have risen by 0.21 to 0.25 Å. The rest have kept their heights within 0.1 Å."]}, "run_times": ["search of a film's placings with PET-MAD (188 atoms): 430 s on 16 vCPUs (AMD EPYC).", "r²SCAN+rVV10 relaxation of a slab in our DFT code (188 atoms): 1,640 s on 60 vCPUs (AMD EPYC).", "r²SCAN+rVV10 relaxation of a slab in our DFT code, 5 runs (80 to 108 atoms): 41 to 1,253 s each on 16 vCPUs (AMD EPYC, Intel Xeon).", "r²SCAN+rVV10 levels of a slab in our DFT code (188 atoms): 141 s on 60 vCPUs (AMD EPYC)."]}